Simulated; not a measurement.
{"formula": "Ta2MnCo3", "space_group": "R-3m", "property": "magnetic ground state among collinear orders", "method": {"name": "r²SCAN", "program": "dft", "known_error": "On metals of V to Ni other than oxides and halides in our tests, it told rightly whether a magnet has a net moment or is an antiferromagnet in 82 of 96, made strong magnets' net moments 14% too large on average, and gave moments to 13 of 22 that have no magnetic order. Its competing phases and elements may have used any of our builds. Put on one zero, their energies agreed within 0.13 meV per atom in nine of ten, but about one magnetic run in fifty ended in another state."}, "notes": ["The moments are spins alone, and a site's is that within a sphere whose radius is about 0.4 of its atom's shortest bond.", "The values with spin–orbit coupling rest on a further run, with no atom moved and the spins started along c. All the others leave it out.", "Moments that are too large can reverse the polarisation's sign, as they do in iron.", "r²SCAN puts the magnetic metals Cr, Fe and Co too low in energy beside many of their compounds, so one that has been made can seem unstable, most of all where that element is among its competing phases.", "In our tests r²SCAN made most magnetic metals' net moments too large, a few by over half. A weak moment can be several times too large, and even a large one may not be real."], "caution": "Some of these results are doubtful; see the notes after them.", "structure": {"cell": {"a": 4.813, "c": 11.537}, "sites": [["Ta", "6c", 0, 0, 0.3714], ["Mn", "3a", 0, 0, 0], ["Co", "9d", 0.5, 0, 0.5]], "relaxed_in": "r²SCAN", "starting_structure": "a calculated one from the Alexandria database"}, "values": {"magnetic_order": "ferromagnetic", "kind_of_order_is_decided_in_this_method": false, "net_moment_μB_per_formula_unit": 3.72, "magnetisation_T": 0.56, "site_moments_μB": {"Ta": -0.36, "Mn": 2.51, "Co": 0.79}, "spin_polarisation_at_fermi_level_percent": -55, "with_spin_orbit": {"sizes_of_spin_moments_μB": {"Ta": 0.34, "Mn": 2.52, "Co": 0.78}, "net_spin_moment_μB_per_formula_unit": 3.77}, "without_it_on_the_same_k_points": {"sizes_of_spin_moments_μB": {"Ta": 0.35, "Mn": 2.53, "Co": 0.77}, "net_spin_moment_μB_per_formula_unit": 3.72}, "list_of_orders": [{"order": "parallel spins", "energy_meV_per_magnetic_atom": 0}, {"order": "spins opposed in 1/6 of the Co–Mn pairs at 2.37 Å and 1/3 of the Co–Co pairs at 2.41 Å (1.1 μB on Co)", "energy_meV_per_magnetic_atom": 6.0}, {"order": "spins opposed in 1/3 of the Co–Mn pairs at 2.37 Å and 2/3 of the Co–Co pairs at 2.41 Å", "energy_meV_per_magnetic_atom": 62}]}, "ground_state": {"method": "r²SCAN", "program": "dft", "energy_above_hull_meV_per_atom": 135}, "notes_on_the_results": {"notes": ["By their coarse meshes of k-points, the list's energies can be several meV off.", "The polarisation is averaged over about 0.1 eV, and is negative since it favours the minority spin.", "The magnetic order is undecided, since the lowest states are too close to rank with confidence. One of them has opposed spins and no net moment, and the values are for another. The opposed moments on Ta are too small to count in the order's name, and over 0.5 μB they would make it ferrimagnetic.", "No state is clearly lower than this one, of those found from 16 collinear starts. The list's distances and energies, per Mn or Co atom, are from rougher runs with fewer k-points, on the structure relaxed from parallel spins. With the two compared states relaxed and with the full k-points, the best other state lies 0.2 meV per Mn or Co atom lower. That is so slight that parallel spins are shown by convention. The list leaves out further states, from +90 up."]}}